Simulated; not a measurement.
{"formula": "Mn3Pd2Pt3", "space_group": "Cmmm", "property": "orbital make-up of the electronic states", "method": {"name": "r²SCAN, with Löwdin's projections of the states", "program": "our DFT code", "known_error": "In our tests on 61 crystals, our DFT code and VASP agreed within 0.05 eV on a centre and 1 point on a share nine times in ten, but another choice of orbitals often changes a share by 10 to 60% of itself, and typically moves a centre by 0.1 eV, or by 0.3 for an early metal's d and 0.7 for a metal's p."}, "notes": ["Our DFT code projects the states on free atoms' orbitals, made orthogonal by Löwdin's method, and our own script averages over energy, so counts and shares are approximate.", "A shell's centre is the mean energy of the middle 80% of its filled states, over all its element's atoms, and its marks are the means around their 10% and 90% points. Its count includes its share of the bonds, so a formally empty shell has one too.", "Energies are from the Fermi level, and states are counted down to −12 eV. A shell may have gaps between its marks, so its centre is a mean and needn't be a level. Weight in a distant band can pull a mark far out, and the centre too.", "Densities of states are of both spins, and are converged to about 5%, except beside narrow peaks and in dips. Those at the Fermi level are averaged over about 0.1 eV, so beside a steep edge they take in its tail.", "The rest of the states lies in shells that aren't named, such as most elements' outer s, or in no orbital, as between the atoms. Most metals' empty p shells aren't projected on, so their neighbours' counts and shares take in part of that weight.", "These states are calculated without spin–orbit coupling, which would split Pt 5d.", "The remaining notes are on the crystal's structure and ground state.", "r²SCAN can give a metal moments that are too large, or that the real one lacks, and can choose the wrong order.", "r²SCAN's large moments on Mn made several metals' volumes over 5% too large in our tests."], "structure": {"cell": {"a": 7.565, "b": 7.903, "c": 3.966}, "sites": [["Mn", "2a", 0, 0, 0], ["Mn", "4j", 0, 0.2641, 0.5], ["Pd", "4e", 0.25, 0.25, 0], ["Pt", "2b", 0.5, 0, 0], ["Pt", "4h", 0.2343, 0, 0.5]], "relaxed_in": "r²SCAN", "starting_structure": "a calculated one from the Open Quantum Materials Database"}, "values": {"filled_shells": {"Mn 3d": {"electrons_per_atom": 5.5, "centre_eV": -3.06, "lower_mark_eV": -5.0, "upper_mark_eV": -1.1}, "Pd 4d": {"electrons_per_atom": 9.3, "centre_eV": -3.05, "lower_mark_eV": -5.2, "upper_mark_eV": -1.0}, "Pt 5d": {"electrons_per_atom": 9.1, "centre_eV": -3.16, "lower_mark_eV": -5.3, "upper_mark_eV": -0.9}}, "states_at_the_fermi_level_per_eV_per_atom": 0.48, "mean_states_per_eV_per_atom_in_ranges_from_the_fermi_level": {"−1.5 to 0 eV": 1.01, "−0.3 to 0 eV": 0.62, "0 to 0.3 eV": 0.33, "0 to 1.5 eV": 0.26}, "shares_at_the_fermi_level_percent": {"Pt 5d": 44, "Pd 4d": 24, "Mn 3d": 13, "the rest": 19}, "states_at_the_fermi_level_per_eV_per_atom_of_its_element": {"Mn 3d": 0.17, "Pd 4d": 0.46, "Pt 5d": 0.56}}, "ground_state": {"method": "r²SCAN", "program": "our DFT code", "energy_above_hull_meV_per_atom": 15, "magnetic_order": "ferrimagnetic"}, "notes_on_the_results": {"notes": ["Within 1.5 eV of the Fermi level the density of states, per eV and atom and averaged over about 0.1 eV, is highest (1.43) at −0.80 eV. Within 1.5 eV of the Fermi level it is lowest (0.17) at +0.90 eV."]}, "run_times": {"this_property": ["Our DFT code, r²SCAN single point with density of states (8 atoms, 441 k-points, 2,448-point k-mesh for the density of states, spin-polarised): 42 s on 16 vCPUs (AMD EPYC)."]}}